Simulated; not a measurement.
{"formula": "Ba2La3Ti3NbO15", "space_group": "P3c1", "property": "electric field gradients and quadrupole couplings", "method": {"name": "r²SCAN", "program": "dft", "known_error": "In our tests on 74 crystals, 83 quadrupole couplings of various elements lay typically 10% from the measured ones, and within 25% four times in five, though small ones can be far off."}, "notes": ["The gradients are for atoms at rest. Vzz is the tensor's principal value of largest size. A coupling is the size of eQVzz/h, for the isotope's tabulated quadrupole moment Q (Stone, IAEA, INDC(NDS)-0833, 2021). A site's number counts its element's sites in the structure's order.", "The remaining notes are on the crystal's structure and ground state.", "In a wide-gap oxide of Ti, V, Nb, Ta, Mo or W, the gap in r²SCAN is typically 0 to 15% below the measured edge of absorption, by our tests."], "caution": "Some of these results are doubtful; see the notes after them.", "values": {"sites": {"Ba1": {"Vzz_1e21_V_per_m2": 2.79, "asymmetry": 0.0, "isotope": "137Ba", "quadrupole_coupling_size_MHz": 15.9, "highest_NQR_line_MHz": 7.97}, "Ba2": {"Vzz_1e21_V_per_m2": 6.45, "asymmetry": 0.0, "isotope": "137Ba", "quadrupole_coupling_size_MHz": 36.8, "highest_NQR_line_MHz": 18.4}, "La1": {"Vzz_1e21_V_per_m2": -0.91, "asymmetry": 0.0, "isotope": "139La", "quadrupole_coupling_size_MHz": 4.54, "highest_NQR_line_MHz": 0.973}, "La2": {"Vzz_1e21_V_per_m2": -0.53, "asymmetry": 0.0, "isotope": "139La", "quadrupole_coupling_size_MHz": 2.65, "highest_NQR_line_MHz": 0.567}, "La3": {"Vzz_1e21_V_per_m2": 0.61, "asymmetry": 0.0, "isotope": "139La", "quadrupole_coupling_size_MHz": 3.05, "highest_NQR_line_MHz": 0.653}, "Ti1": {"Vzz_1e21_V_per_m2": 2.79, "asymmetry": 0.0, "isotope": "49Ti", "quadrupole_coupling_size_MHz": 16.7, "highest_NQR_line_MHz": 3.57}, "Ti2": {"Vzz_1e21_V_per_m2": 3.04, "asymmetry": 0.0, "isotope": "49Ti", "quadrupole_coupling_size_MHz": 18.1, "highest_NQR_line_MHz": 3.89}, "Ti3": {"Vzz_1e21_V_per_m2": 4.76, "asymmetry": 0.0, "isotope": "49Ti", "quadrupole_coupling_size_MHz": 28.4, "highest_NQR_line_MHz": 6.09}, "Nb": {"Vzz_1e21_V_per_m2": 8.24, "asymmetry": 0.0, "Vzz_axis": "along c", "isotope": "93Nb", "quadrupole_coupling_size_MHz": 63.7, "highest_NQR_line_MHz": 10.6}, "O1": {"Vzz_1e21_V_per_m2": -2.24, "asymmetry": 0.63, "isotope": "17O", "quadrupole_coupling_size_MHz": 1.39, "highest_NQR_line_MHz": 0.391}, "O2": {"Vzz_1e21_V_per_m2": 1.85, "asymmetry": 0.34, "isotope": "17O", "quadrupole_coupling_size_MHz": 1.15, "highest_NQR_line_MHz": 0.337}, "O3": {"Vzz_1e21_V_per_m2": 0.83, "asymmetry": 0.95, "isotope": "17O", "quadrupole_coupling_size_MHz": 0.512, "highest_NQR_line_MHz": 0.137}, "O4": {"Vzz_1e21_V_per_m2": 1.85, "asymmetry": 0.14, "isotope": "17O", "quadrupole_coupling_size_MHz": 1.14, "highest_NQR_line_MHz": 0.342}, "O5": {"Vzz_1e21_V_per_m2": 1.04, "asymmetry": 0.17, "isotope": "17O", "quadrupole_coupling_size_MHz": 0.642, "highest_NQR_line_MHz": 0.191}}}, "structure": {"cell": {"a": 5.628, "c": 23.19}, "sites": [["Ba", "2a", 0, 0, 0], ["Ba", "2b", "1/3", "2/3", 0.0714], ["La", "2a", 0, 0, 0.1735], ["La", "2b", "1/3", "2/3", 0.3859], ["La", "2c", "2/3", "1/3", 0.2812], ["Ti", "2a", 0, 0, 0.3307], ["Ti", "2b", "1/3", "2/3", 0.2314], ["Ti", "2c", "2/3", "1/3", 0.1293], ["Nb", "2c", "2/3", "1/3", 0.4361], ["O", "6d", 0.0062, 0.4677, 0.4715], ["O", "6d", 0.1099, 0.3337, 0.2848], ["O", "6d", 0.3329, 0.1373, 0.0954], ["O", "6d", 0.3377, 0.1116, 0.8752], ["O", "6d", 0.4497, 0.0015, 0.6922]], "relaxed_in": "r²SCAN", "starting_structure": "a calculated one from the Materials Project"}, "ground_state": {"method": "r²SCAN", "program": "dft", "energy_above_hull_meV_per_atom": 7, "magnetic_order": "none"}, "notes_on_the_results": {"notes": ["By Löwdin's projections, Nb's d orbitals hold 3.13 electrons, and dxy + dx²−y² − (dxz + dyz)/2 − dz² is +0.10, with z along the axis of Vzz. These counts move charge from anions to cations, so they compare only between sites with like neighbours, and to about 0.03 electron. A positive imbalance makes Vzz more positive, but uneven p orbitals, which aren't counted, often outweigh it.", "Where the asymmetry is near 1, Vzz's sign and axis say little."]}, "run_times": {"this_property": ["r²SCAN single point with electric field gradients (48 atoms, 98 k-points): 28 s on 16 vCPUs (AMD EPYC).", "r²SCAN single point (48 atoms, 98 k-points): 44 s on 16 vCPUs (AMD EPYC).", "Together these used 19 vCPU-minutes."]}}